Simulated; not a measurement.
{"formula": "Rb2PtO2", "space_group": "I4/mmm", "property": "refractive index and optical absorption", "method": {"name": "r²SCAN by independent particles, moved to HSE06's gap, without excitons, local fields, phonons or spin–orbit coupling", "program": "dft", "known_error": "We have no test on magnets, and in our tests on 54 other crystals with direct gaps over 1.2 eV, it missed the refractive index measured below the gap by 3% on average."}, "notes": ["In a magnet one shift for all transitions is crude, and those within an ion's own shell, which colour many such crystals, are missing. If p, d or f levels of Pt form a band edge, spin–orbit coupling mixes them, which can brighten a weak or forbidden transition, though not one that parity forbids.", "Spin–orbit coupling, which is left out, may change the gap and this spectrum.", "The onsets share the error of HSE06's gap. In our one test on a magnet of a 4d or 5d metal HSE06's gap was about 2 eV wider than the measured one, and in 44 magnetic insulators of 3d metals it missed by 0.7 eV on average.", "The remaining notes are on the crystal's structure and ground state.", "With spin–orbit coupling a gap in r²SCAN is usually too narrow, so it needn't be nearer the real one than the gap without.", "The magnetic orders were compared without spin–orbit coupling, which is strong on Pt, and can change which is lowest.", "r²SCAN can choose the wrong magnetic order, or give one to a crystal that really has none."], "caution": "The crystal's structure or ground state is in some doubt; see the notes after the results.", "values": {"refractive_index_at_long_wavelengths": 1.89, "electronic_permittivity": 3.56, "refractive_index_at_589_nm": 1.96, "refractive_index_at_589_nm_by_polarisation": {"across c": 1.79, "along c": 2.26}, "birefringence_at_long_wavelengths": 0.391, "birefringence_at_589_nm": 0.477, "abbe_number": 15, "onset_of_direct_absorption_at_1_per_μm_eV": 2.99, "onset_above_band_gap_eV": 0.11, "onset_of_direct_absorption_at_10_per_μm_eV": 4.45, "direct_absorption_at_589_nm_per_μm": 0, "efficiency_of_an_ideal_solar_cell_0.5_μm_thick_by_direct_absorption_percent": 2.4}, "structure": {"cell": {"a": 4.237, "c": 13.377}, "sites": [["Rb", "4e", 0, 0, 0.3517], ["Pt", "2a", 0, 0, 0], ["O", "4e", 0, 0, 0.1379]], "relaxed_in": "r²SCAN", "starting_structure": "a guess, made by putting other elements into another crystal's structure, and relaxing or resizing it with learned potentials"}, "ground_state": {"method": "r²SCAN", "program": "dft", "energy_above_hull_meV_per_atom": 0, "magnetic_order": "antiferromagnetic"}, "notes_on_the_results": {"notes": ["Every transition is moved up by 1.36 eV, which makes the least direct gap 2.88 eV, as in HSE06. That is also its band gap, to within 0.02 eV.", "The transition across r²SCAN's least direct gap is forbidden or nearly so: its Kane energy 2|p|²/m is under 0.01 eV. The first transition at that point whose mean Kane energy is 1 eV or more lies 1.76 eV higher.", "The polarisations' onsets lie close together: their spread, from where one reaches 1 per μm to where all do, is 0.05 eV.", "Up to 10 eV, the mean ε₂, smoothed by 0.1 eV, has peaks of 0.25 at 3.0 eV, 8.0 at 4.7 eV and 5.7 at 6.0 eV.", "Sunlight (AM1.5G) offers 2.6 mA/cm² above the band gap of 2.87 eV, of which a film 500 nm thick on a mirror, with no reflection at its front, absorbs 1.0. With only the radiative loss of a perfect absorber with that gap, a film's efficiency would be 2.4%.", "The remaining notes are on the crystal's structure and ground state.", "Learned potentials relaxed some other structures of this formula and put them higher, and DFT didn't calculate them, so one may still be lower.", "Without a U, the gap in r²SCAN of a compound with moments on an open d shell can be several times too narrow."]}, "run_times": {"this_property": ["HSE06 single point with band energies (10 atoms, 36 k-points, bands at 4 k-points, spin-polarised): 24 s on 16 vCPUs (Intel Xeon).", "r²SCAN single point with independent-particle optics (10 atoms, 200 k-points, 100-point k-mesh for the optics, 103 bands, k·p interpolation between the k-points, spin-polarised): 65 s on 4 vCPUs (Intel Xeon).", "r²SCAN single point with independent-particle optics (10 atoms, 200 k-points, 1 k-point for the optics, 28 empty bands, spin-polarised): 53 s on 4 vCPUs (Intel Xeon).", "Together these used 14 vCPU-minutes."]}}